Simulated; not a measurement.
{"formula": "SrSnO3", "space_group": "Imma", "property": "point defect", "of": {"defect": "Li on Sr's site"}, "method": {"name": "DD-RSH-CAM supercell at one k-point, with the atoms relaxed from where r²SCAN left them after a search in PBEsol, and corrected for its size, with r²SCAN's changes of energy in a larger supercell of 130 atoms", "program": "VASP 6.6.1, with our DFT code for the band gap and the permittivities, and pydefect 0.10.1 for the correction", "known_error": "Four deep acceptors' levels were 0.4 to 1.2 eV deeper than measured; those tests had no larger supercell and no relaxation in the hybrid."}, "notes": ["Charges from +3 to −1 were calculated, in a supercell of 60 atoms whose images lie 9.9 Å apart. There, at one mean-value k-point, away from Γ, VASP relaxed 28 defect structures with PBEsol, and then, with r²SCAN, the best at each charge that the defect held. A relaxation stops, often at its first step in the second functional, once it is predicted to gain under 4 meV more in the first or 8 meV in the second, and that gain is counted. One that runs out of steps may have up to 50 meV left. The size correction (after Kumagai and Oba) uses a static permittivity of 13 to 22 by axis.", "Only the nearest neighbours are listed, so longer bonds may be left out.", "In our tests on nine oxides of Zn, Cd or main-group metals, DD-RSH-CAM's gap was always wider than the measured one, by 0.7 eV on average. So this gap may be too wide, and levels may lie nearer one edge or both than is given.", "The remaining notes are on the crystal's structure and ground state.", "The gap in r²SCAN is typically 20 to 30% too narrow, by our tests."], "caution": "Some of these results are doubtful; see the notes after them.", "values": {"host_band_gap_eV": 4.81, "stable_charges": null, "transition_levels": [{"charges": "+2/0", "above_valence_band_eV": null, "below_conduction_band_eV": null}, {"charges": "0/-1", "above_valence_band_eV": 1.91, "below_conduction_band_eV": 2.91}], "capture_of_a_carrier": {"charge_before": 0, "captures": "electron", "zero_phonon_line_eV": 2.91, "relaxation_energy_eV": 1.34, "mean_phonon_energy_meV": 49, "huang_rhys_factor": 27.1, "classical_barrier_to_nonradiative_capture_eV": 0.46, "emission_peak_if_radiative_eV": 1.57, "emission_width_at_300_K_eV": 0.7}}, "structure": {"cell": {"a": 5.717, "b": 8.051, "c": 5.763}, "sites": [["Sr", "4e", 0, 0.25, 0.4927], ["Sn", "4a", 0, 0, 0], ["O", "4e", 0, 0.25, 0.9268], ["O", "8g", 0.25, 0.0402, 0.25]], "relaxed_in": "r²SCAN", "starting_structure": "a calculated one from the Materials Project"}, "ground_state": {"method": "r²SCAN", "program": "our DFT code", "energy_above_hull_meV_per_atom": 0, "magnetic_order": "none"}, "notes_on_the_results": {"notes": ["The perfect crystal gains by a distortion that a defect or a carrier set off in another calculation, so it is probably unstable at 0 K, and these numbers are for the undistorted form.", "VASP then relaxed the perfect cell and five of the defect's structures in DD-RSH-CAM, on the same lattice. The perfect cell's atoms moved by up to 0.01 Å, which gained 0.02 eV, and the defect's structures were given the same moves beforehand. The valence-band top is the perfect cell's highest level, moved by r²SCAN's step from its k-point to the true top. The gap of 4.81 eV is DD-RSH-CAM's by our DFT code on r²SCAN's structure, plus the 0.02 eV by which relaxing widened it at the cell's k-point. These values leave out spin–orbit coupling, which hardly changes the ground state's gap. DD-RSH-CAM's share of exact exchange falls from 100% at short range to 25% at long range, which is the inverse of the crystal's electronic permittivity, and is half way between at 0.3 Å.", "The study in r²SCAN has these doubts. The closed shell at a charge of +1 came out unstable beside a stable open one, from whose structure it wasn't started. So a lower form or spin of it may have been missed, and its energy and levels aren't settled. By this method a hole also traps itself in the perfect crystal, by 0.40 eV, so no more than the rest of its depth binds it to the defect. The hybrid started only from its structures, so a level beside a charge of +1 isn't settled here either.", "With r²SCAN, VASP also relaxed the states that are stable or nearly so in a larger supercell, of 130 atoms whose images lie 12.7 Å apart, and corrected them likewise. That changed their energies by +0.04 eV at +2, −0.02 eV at +1, −0.03 eV at 0 and −0.01 eV at −1. DD-RSH-CAM wasn't run in that cell, and its energies at those charges are given the same changes.", "As the Fermi level rises through the gap, the defect's charge seems to go from +2 to 0, then −1. (+2/0) isn't settled, and came out 1.34 eV above the valence-band top and 3.48 eV below the conduction-band bottom. It takes more than one electron at once, but there the charge +1 lies 0.03 eV higher, so near that a negative U isn't shown. (0/−1) lies 1.91 eV above the valence-band top and 2.91 eV below the conduction-band bottom.", "Counting from the valence-band top, the study from r²SCAN's energies, in HSE06's gap of 3.5 eV, has (+2/0) unsettled at 0.28 eV; (0/−1) at 0.97 eV. That puts (0/−1) 2.50 eV below HSE06's conduction-band bottom. That study's energy at a charge of 0 isn't plain r²SCAN's, whose self-interaction tends to spread a carrier. The trapped hole's energy is taken from its orbital, as calculated in the same structure without that carrier. Not all of that study's levels are settled.", "At a charge of −1, it has 5 O at 2.20 to 2.38 Å, where Sr had 7 O at 2.52 to 2.89 Å (of which 3 O are now 3.31 to 3.55 Å away), and lies 0.9 Å off the site. At a charge of 0, with one unpaired electron and 87% of the atoms' spin on one O, it has 5 O at 2.18 to 2.35 Å, where Sr had 7 O at 2.52 to 2.89 Å (of which 3 O are now 3.33 to 3.51 Å away), and lies 0.9 Å off the site. At a charge of +2, with one unpaired electron and 93% of the atoms' spin on two O, it has 5 O at 1.95 to 2.48 Å, where Sr had 7 O at 2.52 to 2.89 Å (of which 2 O are now 3.34 to 4.31 Å away), and lies 1.0 Å off the site, and 2 O atoms have moved 1.0 to 1.1 Å towards the defect's site, and two O have formed a bond of 1.31 Å.", "At a charge of +1 it can rearrange, but the best such structure that was found misses being stable by 0.03 eV where it comes nearest: it has 5 O at 2.09 to 2.97 Å, where Sr had 7 O at 2.52 to 2.89 Å (of which 2 O are now 3.04 to 3.44 Å away), and lies 0.7 Å off the site, and one O atom has moved 1.3 Å off its site, and two O have formed a bond of 1.50 Å.", "At a charge of +3 the run of a structure that isn't among the stable ones in r²SCAN didn't finish soundly, and is left out.", "The defect's own relaxation in DD-RSH-CAM gained 0.46 eV at +2, 0.07 eV at +1, 0.06 eV at 0 and 0.08 eV at −1. With self-interaction taken out, the study in r²SCAN traps a hole 0.97 eV from the valence-band top, at a charge of 0. Methods can differ by half an eV or more on such a carrier, even on one structure.", "At a charge of 0 the defect can capture an electron from the conduction-band bottom, which frees 2.91 eV. The atoms then move, by 3.1 amu^½ Å in mass-weighted distance, and give 1.34 eV to phonons, so the emission peaks at 1.57 eV. Of that relaxation, 0.36 eV is the correction for the cell's size, mostly for the ions' polarisation beyond it. The motion and its forces are only those within the cell. By the forces that set off that motion, the phonons' mean energy is 49 meV, and so the Huang–Rhys factor is 27. That makes the band 0.61 eV wide at half its height in the cold, and 0.70 eV at 300 K. The two states' parabolas cross 0.46 eV up, which is the classical barrier to capture without light. Any error in DD-RSH-CAM's gap passes into these energies. Stiff modes rule the phonons' mean energy, so the Huang–Rhys factor is a lower bound. This hybrid's light wasn't checked against measurement.", "Another form of this crystal is 4 meV per atom lower, so this one may be unstable to a distortion that this supercell can't hold."]}, "run_times": {"this_property": ["Our DFT code, r²SCAN DFPT permittivity and Born charges with their ground state (10 atoms, 5×5×5 k-mesh, further k-points of its own for the field's response): 14 s on 16 vCPUs (AMD EPYC).", "Our DFT code, RPA@r²SCAN dielectric matrix at one q-point with its ground state (10 atoms, 4 k-points, 1,191 empty bands, 150 eV screening cutoff): 16 s on 16 vCPUs (AMD EPYC).", "Our DFT code, DD-RSH-CAM single point (10 atoms, 4×4×4 k-mesh): 27 s on 16 vCPUs (AMD EPYC).", "Our DFT code, DD-RSH-CAM's screened stand-in single point with band energies (10 atoms, 4×4×4 k-mesh, bands at 1 k-point): 30 s on 16 vCPUs (AMD EPYC).", "Our DFT code, r²SCAN single point (10 atoms, 4×4×4 k-mesh): 7 s on 4 vCPUs (AMD EPYC).", "Our DFT code, HSE06 single point with band energies (10 atoms, 4×4×4 k-mesh, bands at 1 k-point): 32 s on 16 vCPUs (AMD EPYC).", "Our DFT code, r²SCAN single point with band energies (10 atoms, 5×5×5 k-mesh, bands at 4 k-points): 8 s on 4 vCPUs (AMD EPYC).", "Our DFT code, r²SCAN DFPT Γ-point phonons, permittivity and Born charges with their ground state (10 atoms, 5×5×5 k-mesh, further k-points of its own for the field's response): 25 s on 16 vCPUs (AMD EPYC).", "pydefect, finite-size charge corrections, 47 runs: 2 to 3 s each on 4 vCPUs, summing to 1.8 min.", "Its runs, timed or not, include those on the perfect crystal, and the semilocal search for the defect's structures."]}}